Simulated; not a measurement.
{"formula": "C4H9FNO3P", "space_group": "P2_12_12_1", "property": "band gap", "method": {"name": "HSE06, without phonons or spin–orbit coupling, but for the values that name the coupling", "program": "dft", "known_error": "In our tests on crystals of molecules or rare-gas atoms, HSE06's gap was 2 to 4.6 eV narrower than our G₀W₀'s and 3.8 narrower than one measured band gap, though 0.3 above one edge of absorption."}, "notes": ["Coordinates of k are in the reciprocal axes of the conventional cell."], "structure": {"cell": {"a": 6.713, "b": 8.546, "c": 10.969}, "sites": [["C", "4a", 0.0019, 0.0546, 0.4995], ["C", "4a", 0.0387, 0.4586, 0.2628], ["C", "4a", 0.179, 0.5944, 0.0775], ["C", "4a", 0.2191, 0.4813, 0.182], ["H", "4a", -0.004, 0.5699, 0.304], ["H", "4a", 0.0322, 0.1493, 0.5637], ["H", "4a", 0.0718, 0.3754, 0.3351], ["H", "4a", 0.0724, 0.6567, 0.592], ["H", "4a", 0.1568, 0.7104, 0.1172], ["H", "4a", 0.1893, 0.749, 0.7101], ["H", "4a", 0.1609, 0.471, 0.7379], ["H", "4a", 0.1984, 0.2713, 0.0756], ["H", "4a", 0.1905, 0.3977, 0.5183], ["P", "4a", 0.2222, 0.0075, 0.4076], ["O", "4a", 0.1248, 0.8932, 0.3059], ["O", "4a", 0.1357, 0.0914, 0.9792], ["O", "4a", 0.2046, 0.8442, 0.8506], ["N", "4a", 0.2083, 0.6733, 0.6367], ["F", "4a", 0.0458, 0.4205, 0.9294]], "relaxed_in": "r²SCAN+rVV10", "starting_structure": "a measured one from the Crystallography Open Database"}, "values": {"band_gap_eV": 7.43, "gap_type": "direct", "valence_top_at": "Γ", "conduction_bottom_at": "Γ", "least_direct_gap_eV": 7.43, "band_gap_with_spin_orbit_eV": 7.43}, "ground_state": {"method": "r²SCAN+rVV10", "program": "dft", "energy_above_hull_meV_per_atom": 175, "band_gap_eV": 6.18, "magnetic_order": "none"}, "notes_on_the_results": {"notes": ["The valence bands are as high at a point near k = (0.33, 0, 0), to within 0.01 eV.", "Spin–orbit coupling doesn't change the gap in r²SCAN on this structure, and so is taken not to change HSE06's."]}, "run_times": {"this_property": ["HSE06 single point with band energies (76 atoms, 12 k-points, bands at 6 k-points): 77 s on 16 vCPUs (Intel Xeon).", "r²SCAN single point, 2 runs (76 atoms): 8 s (24 k-points) and 44 s (72 k-points) on 16 vCPUs.", "r²SCAN single point with band energies, 2 runs (76 atoms, 24 k-points): 26 s (bands at 4 k-points) and 42 s (bands at 38 k-points) on 16 vCPUs (Intel Xeon).", "r²SCAN+SOC single point with band energies (76 atoms, 24 k-points, with a search for the band edges over many further k-points): 2.1 min on 16 vCPUs (AMD EPYC).", "Together these used 86 vCPU-minutes.", "Of these, the runs added for a study of the band edges with spin–orbit coupling (methods run: r²SCAN, r²SCAN+SOC) used 66 vCPU-minutes.", "A calculation may also rest on runs that weren't added for it."]}}